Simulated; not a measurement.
{"formula": "LiN3·H2O", "space_group": "P6_3/mcm", "property": "Seebeck coefficient against doping and temperature", "of": {"carriers": "electrons"}, "method": {"name": "Boltzmann equation at a constant relaxation time, on HSE06's bands with spin–orbit coupling, as our own script fitted them to its levels and r²SCAN's", "program": "The DFT code and BoltzTraP2 26.3.1", "known_error": "In our only tests with gaps over 1 eV in r²SCAN, on three oxides and TiCoSb, whose gaps reach 2.2 eV, it fell short of all 14 measured coefficients, typically by a third."}, "notes": ["BoltzTraP2 interpolated the bands from 32 k-points that symmetry leaves distinct, and misses further points near the edges by about 3 meV.", "Each mass is that of one parabolic band with as many electrons and the same conductivity or Seebeck coefficient.", "The values without an axis are for grains of all orientations side by side.", "While one sign of carrier conducts, the coefficient depends on how the relaxation time changes with energy, and not on its length. The second set of values has scattering in proportion to the density of states, which in doped crystals missed measurements by more, nearly always falling short, and sometimes had the wrong sign.", "The highest power factor is sought among the dopings of 10¹⁷ to 10²¹ per cm³ that give the coefficient the carriers' own sign, and leave the Fermi level within 0.5 eV of the gap.", "Doping only moves the Fermi level in the static crystal's bands, which is crude at 10²¹ per cm³. Phonon drag and polarons are left out, and whether the crystal can be so doped or so heated isn't calculated.", "The remaining notes are on the crystal's structure and ground state.", "r²SCAN makes azides too stable beside N₂. So an azide can seem stable though the real one would release energy by giving off N₂.", "The gap in r²SCAN is typically 20 to 30% too narrow, by our tests."], "values": {"net_doping_per_cm3": [1e+18, 1e+19, 1e+20, 1e+21], "seebeck_coefficient_microvolt_per_K": {"300 K": [-546, -350, -170, -51], "600 K": [-643, -446, -253, -86], "900 K": [-691, -493, -296, -111]}, "seebeck_coefficient_with_scattering_by_density_of_states_microvolt_per_K": {"300 K": [-465, -273, -117, -24], "600 K": [-577, -380, -193, -42], "900 K": [-632, -434, -240, -63]}, "seebeck_coefficient_by_axis_microvolt_per_K": {"a": {"300 K": [-544, -348, -169, -51], "600 K": [-642, -444, -251, -83], "900 K": [-688, -489, -293, -106]}, "c": {"300 K": [-551, -355, -174, -51], "600 K": [-648, -450, -257, -92], "900 K": [-698, -500, -304, -122]}}, "conductivity_over_relaxation_time_1e18_per_ohm_m_s": {"300 K": [0.027, 0.27, 2.6, 22], "600 K": [0.025, 0.24, 2.4, 20], "900 K": [0.021, 0.21, 2.1, 17]}, "conductivity_over_relaxation_time_by_axis_1e18_per_ohm_m_s": {"a": {"300 K": [0.029, 0.29, 2.8, 23], "600 K": [0.026, 0.26, 2.5, 21], "900 K": [0.022, 0.22, 2.2, 18]}, "c": {"300 K": [0.023, 0.23, 2.3, 20], "600 K": [0.022, 0.22, 2.1, 19], "900 K": [0.019, 0.19, 1.9, 16]}}, "fermi_level_above_the_conduction_band_bottom_eV": {"300 K": [-0.09, -0.03, 0.04, 0.21], "600 K": [-0.25, -0.13, 0.0, 0.2], "900 K": [-0.44, -0.26, -0.07, 0.17]}, "conductivity_mass_in_electron_masses": {"300 K": [1.0, 1.0, 1.1, 1.3], "600 K": [1.1, 1.2, 1.2, 1.4], "900 K": [1.3, 1.3, 1.4, 1.6]}, "seebeck_mass_in_electron_masses": {"300 K": [1.5, 1.5, 1.6, 1.7], "600 K": [1.6, 1.6, 1.6, 1.5], "900 K": [1.5, 1.5, 1.5, 1.4]}, "highest_power_factor_over_relaxation_time_1e10_W_per_m_K2_s": {"300 K": 8.0, "600 K": 20, "900 K": 26}, "doping_at_that_power_factor_per_cm3": {"300 K": 2e+20, "600 K": 4e+20, "900 K": 4e+20}, "seebeck_coefficient_at_that_power_factor_microvolt_per_K": {"300 K": -130, "600 K": -153, "900 K": -174}, "gap_of_these_bands_eV": 5.01}, "structure": {"cell": {"a": 9.173, "c": 5.496}, "sites": [["Li", "2b", 0, 0, 0], ["Li", "4d", "1/3", "2/3", 0], ["O", "6g", 0.1782, 0, 0.25], ["N", "6g", 0.5952, 0, 0.25], ["N", "12j", 0.1475, 0.671, 0.25], ["H", "12j", 0.0987, 0.2908, 0.25]], "relaxed_in": "r²SCAN", "starting_structure": "a measured one from the Crystallography Open Database"}, "ground_state": {"method": "r²SCAN", "program": "dft", "energy_above_hull_meV_per_atom": 230, "magnetic_order": "none"}, "notes_on_the_results": {"notes": ["The bands are r²SCAN's, corrected by a fit to HSE06's own levels at 34 k-points. Near the edges the fit misses a point that is left out of it by about 1 meV, on average.", "The bands have a gap of 5.01 eV, against a gap of 4.14 eV in r²SCAN with spin–orbit coupling.", "Within 0.3 eV of their bottom, the conduction bands have minima at Γ (one valley) and at Γ (one valley, 0.03 eV higher)."]}, "run_times": {"this_property": ["r²SCAN+SOC single point with band energies, 3 runs (42 atoms, 45 k-points): from 14 s (bands at 4 k-points) to 45 s (bands at 40 k-points) on 16 vCPUs (Intel Xeon), summing to 91 s.", "Gaussian-process model of a hybrid's correction to the bands, 3 runs: 1 s each on 4 vCPUs (Intel Xeon), summing to 3 s.", "HSE06+SOC single point with band energies, 3 runs (42 atoms, 12 k-points, light settings): from 2.3 min (bands at 9 k-points) to 3.2 min (bands at 12 k-points) on 32 vCPUs (Intel Xeon), summing to 8.4 min.", "BoltzTraP2, band interpolation and Boltzmann transport (42 atoms, 19 bands, 32 irreducible k-points): 4 s on 4 vCPUs (Intel Xeon).", "BoltzTraP2, band interpolation and search for valleys (42 atoms, 19 bands, 32 irreducible k-points): 2 s on 4 vCPUs (Intel Xeon).", "Together these used 4.9 vCPU-hours."]}}